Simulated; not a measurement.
{"formula": "TaNbFe2Sb2", "space_group": "Pm", "property": "orbital make-up of the electronic states", "method": {"name": "r²SCAN, with Löwdin's projections of the states", "program": "our DFT code", "known_error": "In our tests on 61 crystals, our DFT code and VASP agreed within 0.05 eV on a centre and 1 point on a share nine times in ten, but another choice of orbitals often changes a share by 10 to 60% of itself, and typically moves a centre by 0.1 eV, or by 0.3 for an early metal's d and 0.7 for a metal's p."}, "notes": ["Our DFT code projects the states on free atoms' orbitals, made orthogonal by Löwdin's method, and our own script averages over energy, so counts and shares are approximate.", "A shell's centre is the mean energy of the middle 80% of its filled states, over all its element's atoms, and its marks are the means around their 10% and 90% points. Its count includes its share of the bonds, so a formally empty shell has one too.", "Energies are from the valence-band top, and states are counted down to −12 eV, or −17 for Ta 5d, Nb 4d, Sb 5s and Sb 5p. A shell may have gaps between its marks, so its centre is a mean and needn't be a level. Weight in a distant band can pull a mark far out, and the centre too.", "The shares of the highest filled and the lowest empty state are means over any states that are degenerate with them. Those within 0.3 eV can differ, since a flatter band nearby can outweigh that state.", "The rest of the states lies in shells that aren't named, such as most elements' outer s, or in no orbital, as between the atoms. Most metals' empty p shells aren't projected on, so their neighbours' counts and shares take in part of that weight.", "These states are calculated without spin–orbit coupling, which would split Sb 5p and Ta 5d."], "caution": "The crystal's structure or ground state is in some doubt; see the notes after the results.", "structure": {"cell": {"a": 8.371, "b": 4.185, "c": 12.556, "beta": 109.47}, "sites": [["Ta", "1a", 0, 0, 0], ["Ta", "1a", 0.25, 0, 0.5], ["Ta", "1a", 0.5, 0, 0], ["Ta", "1b", 0.125, 0.5, 0.75], ["Nb", "1a", 0.75, 0, 0.5], ["Nb", "1b", 0.375, 0.5, 0.25], ["Nb", "1b", 0.6251, 0.5, 0.7501], ["Nb", "1b", 0.875, 0.5, 0.25], ["Fe", "1a", 0.1876, 0, 0.8751], ["Fe", "1a", 0.4371, 0, 0.3751], ["Fe", "1a", 0.6877, 0, 0.8753], ["Fe", "1a", 0.9381, 0, 0.3752], ["Fe", "1b", 0.0623, 0.5, 0.1246], ["Fe", "1b", 0.3121, 0.5, 0.625], ["Fe", "1b", 0.5622, 0.5, 0.1245], ["Fe", "1b", 0.8131, 0.5, 0.6252], ["Sb", "1a", 0.1249, 0, 0.2499], ["Sb", "1a", 0.3746, 0, 0.75], ["Sb", "1a", 0.6248, 0, 0.2497], ["Sb", "1a", 0.8757, 0, 0.7503], ["Sb", "1b", 0.0006, 0.5, 0.5003], ["Sb", "1b", 0.2499, 0.5, 0.9997], ["Sb", "1b", 0.4995, 0.5, 0.5001], ["Sb", "1b", 0.75, 0.5, 0]], "relaxed_in": "r²SCAN", "starting_structure": "a calculated one from the Open Quantum Materials Database"}, "values": {"filled_shells": {"Ta 5d": {"electrons_per_atom": 4.0, "centre_eV": -2.25, "lower_mark_eV": -5.8, "upper_mark_eV": -0.8}, "Nb 4d": {"electrons_per_atom": 4.3, "centre_eV": -2.19, "lower_mark_eV": -5.6, "upper_mark_eV": -0.8}, "Fe 3d": {"electrons_per_atom": 7.1, "centre_eV": -1.35, "lower_mark_eV": -3.3, "upper_mark_eV": -0.5}, "Sb 5s": {"electrons_per_atom": 1.4, "centre_eV": -10.34, "lower_mark_eV": -11.1, "upper_mark_eV": -7.7}, "Sb 5p": {"electrons_per_atom": 3.5, "centre_eV": -3.89, "lower_mark_eV": -5.6, "upper_mark_eV": -1.4}}, "shares_within_0.3_eV_of_the_valence_band_top_percent": {"Fe 3d": 71, "Nb 4d": 7, "Sb 5p": 7, "Ta 5d": 7, "the rest": 8}, "shares_within_0.3_eV_of_the_conduction_band_bottom_percent": {"Nb 4d": 56, "Ta 5d": 33, "Fe 3d": 5, "Sb 5p": 3, "the rest": 2}, "shares_of_the_highest_filled_state_percent": {"Fe 3d": 72, "Nb 4d": 8, "Sb 5p": 6, "Ta 5d": 5, "the rest": 8}, "shares_of_the_lowest_empty_state_percent": {"Nb 4d": 69, "Ta 5d": 29, "the rest": 2}}, "ground_state": {"method": "r²SCAN", "program": "our DFT code", "energy_above_hull_meV_per_atom": 0, "magnetic_order": "none"}, "notes_on_the_results": {"notes": ["The remaining notes are on the crystal's structure and ground state.", "Without spin–orbit coupling, a narrow gap in r²SCAN of a compound of Sb, Te, Hg or Tl can be too wide as well as too narrow."]}, "run_times": {"this_property": ["Our DFT code, r²SCAN single point with density of states (24 atoms, 84 k-points, 455-point k-mesh for the density of states): 3.5 min on 16 vCPUs (AMD EPYC)."]}}